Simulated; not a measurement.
{"formula": "BaFe4Sb2O12", "space_group": "I4/m", "property": "infrared spectrum", "method": {"name": "r²SCAN+U (U = 2.5 eV on Fe), from the harmonic vibrations at Γ and the Born charges, with those charges from Berry phases, and with the electronic permittivity in HSE06", "program": "dft", "known_error": "In our tests of r²SCAN on 200 measured infrared and Raman lines of 41 crystals, half of the frequencies were within 1.6% and nine in ten within 7%, soft ones worst, but no intensity was compared with a measurement; none of those tests was on a magnet."}, "notes": ["In our tests HSE06's electronic permittivity was 5% below the measured one in MnO, and 7 to 25% below PBEsol+U's in four oxides.", "By symmetry, the optical modes are 16Ag + 15Bg + 13Eg, seen in Raman spectra alone; 12Au + 15Eu, seen in infrared spectra alone; and 12Bu, seen in neither.", "Only a few kinds of bond are examined in naming a mode's motion, so it may also stretch others.", "The lines are at their harmonic, transverse frequencies. Stability away from Γ wasn't calculated. Intensities are areas, averaged over directions and for a mole of the formula as it's written. A relative one has the largest as 100, and is null where symmetry forbids the line. Brackets give the direction of the field that is absorbed. Only the main shares of the kinetic energy are given.", "The values leave out spin–orbit coupling.", "The remaining notes are on the crystal's structure and ground state.", "In our tests on oxides, the gap in r²SCAN with a U missed measured ones by 0.5 eV on average, and was about as often too wide as too narrow.", "r²SCAN+U can choose the wrong magnetic order, or give one to a crystal that really has none."], "caution": "Some of these results are doubtful; see the notes after them.", "structure": {"cell": {"a": 10.194, "c": 9.174}, "sites": [["Ba", "4e", 0, 0, 0.2219], ["Fe", "16i", 0.1482, 0.3374, 0.1657], ["Sb", "8h", 0.1684, 0.652, 0], ["O", "8h", 0.1535, 0.1965, 0], ["O", "8h", 0.1585, 0.4609, 0], ["O", "16i", 0.0427, 0.67, 0.165], ["O", "16i", 0.1523, 0.2011, 0.3371]], "relaxed_in": "r²SCAN+U (U = 2.5 eV on Fe)", "starting_structure": "a guess, made by putting other elements into another crystal's structure, and relaxing or resizing it with learned potentials"}, "values": {"infrared_active_lines": 27, "strongest_line_cm-1": 408, "its_intensity_km_per_mol": 2124, "total_intensity_km_per_mol": 16391, "highest_polar_longitudinal_frequency_cm-1": 762, "lines": [{"frequency_cm-1": 51, "symmetry": "Au (∥ c)", "relative_intensity": 1, "raman_active": false, "kinetic_energy": "Ba 82%"}, {"frequency_cm-1": 62, "symmetry": "Eg", "relative_intensity": null, "raman_active": true, "kinetic_energy": "Ba 98%"}, {"frequency_cm-1": 71, "symmetry": "Eu (⊥ c)", "relative_intensity": 16, "raman_active": false, "kinetic_energy": "Ba 80%"}, {"frequency_cm-1": 80, "symmetry": "Ag", "relative_intensity": null, "raman_active": true, "kinetic_energy": "Ba 97%"}, {"frequency_cm-1": 109, "symmetry": "Bg", "relative_intensity": null, "raman_active": true, "kinetic_energy": "Sb 54%, O 43%"}, {"frequency_cm-1": 113, "symmetry": "Ag", "relative_intensity": null, "raman_active": true, "kinetic_energy": "Sb 64%, O 19%, Fe 15%"}, {"frequency_cm-1": 125, "symmetry": "Bu", "relative_intensity": null, "raman_active": false, "kinetic_energy": "Sb 48%, Fe 36%, O 17%"}, {"frequency_cm-1": 131, "symmetry": "Bg", "relative_intensity": null, "raman_active": true, "kinetic_energy": "O 64%, Fe 23%"}, {"frequency_cm-1": 137, "symmetry": "Ag", "relative_intensity": null, "raman_active": true, "kinetic_energy": "Sb 48%, Fe 42%"}, {"frequency_cm-1": 138, "symmetry": "Eu (⊥ c)", "relative_intensity": 0, "raman_active": false, "kinetic_energy": "Sb 66%, Fe 21%"}, {"frequency_cm-1": 144, "symmetry": "Eg", "relative_intensity": null, "raman_active": true, "kinetic_energy": "Sb 45%, Fe 42%"}, {"frequency_cm-1": 146, "symmetry": "Bu", "relative_intensity": null, "raman_active": false, "kinetic_energy": "Fe 81%, O 19%"}, {"frequency_cm-1": 148, "symmetry": "Au (∥ c)", "relative_intensity": 0, "raman_active": false, "kinetic_energy": "Fe 60%, O 40%"}, {"frequency_cm-1": 150, "symmetry": "Bg", "relative_intensity": null, "raman_active": true, "kinetic_energy": "Sb 52%, Fe 29%, O 19%"}, {"frequency_cm-1": 163, "symmetry": "Eg", "relative_intensity": null, "raman_active": true, "kinetic_energy": "Fe 84%"}, {"frequency_cm-1": 171, "symmetry": "Bu", "relative_intensity": null, "raman_active": false, "kinetic_energy": "Fe 73%, O 20%"}, {"frequency_cm-1": 176, "symmetry": "Ag", "relative_intensity": null, "raman_active": true, "kinetic_energy": "O 49%, Fe 37%"}, {"frequency_cm-1": 188, "symmetry": "Au (∥ c)", "relative_intensity": 1, "raman_active": false, "kinetic_energy": "Fe 60%, O 40%"}, {"frequency_cm-1": 219, "symmetry": "Eu (⊥ c)", "relative_intensity": 2, "raman_active": false, "kinetic_energy": "O 61%, Fe 34%"}, {"frequency_cm-1": 231, "symmetry": "Eg", "relative_intensity": null, "raman_active": true, "kinetic_energy": "O 48%, Fe 45%"}, {"frequency_cm-1": 231, "symmetry": "Ag", "relative_intensity": null, "raman_active": true, "kinetic_energy": "O 67%, Fe 20%"}, {"frequency_cm-1": 236, "symmetry": "Eu (⊥ c)", "relative_intensity": 2, "raman_active": false, "kinetic_energy": "O 64%, Fe 24%"}, {"frequency_cm-1": 249, "symmetry": "Bg", "relative_intensity": null, "raman_active": true, "kinetic_energy": "Fe 58%, O 23%, Sb 19%"}, {"frequency_cm-1": 252, "symmetry": "Eu (⊥ c)", "relative_intensity": 25, "raman_active": false, "kinetic_energy": "Fe 55%, Sb 25%, O 21%"}, {"frequency_cm-1": 252, "symmetry": "Eg", "relative_intensity": null, "raman_active": true, "kinetic_energy": "O 51%, Fe 40%"}, {"frequency_cm-1": 258, "symmetry": "Au (∥ c)", "relative_intensity": 1, "raman_active": false, "kinetic_energy": "O 58%, Fe 37%"}, {"frequency_cm-1": 265, "symmetry": "Eu (⊥ c)", "relative_intensity": 49, "raman_active": false, "kinetic_energy": "O 69%, Fe 21%"}, {"frequency_cm-1": 273, "symmetry": "Bu", "relative_intensity": null, "raman_active": false, "kinetic_energy": "O 82%, Fe 17%"}, {"frequency_cm-1": 280, "symmetry": "Bg", "relative_intensity": null, "raman_active": true, "kinetic_energy": "Fe 64%, O 26%"}, {"frequency_cm-1": 289, "symmetry": "Au (∥ c)", "relative_intensity": 88, "raman_active": false, "kinetic_energy": "Fe 54%, O 34%", "motion": "stretches Fe–O"}, {"frequency_cm-1": 290, "symmetry": "Eg", "relative_intensity": null, "raman_active": true, "kinetic_energy": "Fe 53%, O 35%"}, {"frequency_cm-1": 294, "symmetry": "Bg", "relative_intensity": null, "raman_active": true, "kinetic_energy": "O 71%, Fe 26%"}, {"frequency_cm-1": 294, "symmetry": "Ag", "relative_intensity": null, "raman_active": true, "kinetic_energy": "O 52%, Fe 41%"}, {"frequency_cm-1": 298, "symmetry": "Bu", "relative_intensity": null, "raman_active": false, "kinetic_energy": "O 75%, Fe 17%", "motion": "stretches Fe–O"}, {"frequency_cm-1": 305, "symmetry": "Bu", "relative_intensity": null, "raman_active": false, "kinetic_energy": "O 65%, Fe 34%", "motion": "stretches Fe–O"}, {"frequency_cm-1": 311, "symmetry": "Ag", "relative_intensity": null, "raman_active": true, "kinetic_energy": "Fe 79%, O 16%"}, {"frequency_cm-1": 312, "symmetry": "Eu (⊥ c)", "relative_intensity": 0, "raman_active": false, "kinetic_energy": "Fe 57%, O 31%"}, {"frequency_cm-1": 318, "symmetry": "Au (∥ c)", "relative_intensity": 13, "raman_active": false, "kinetic_energy": "O 63%, Fe 28%", "motion": "stretches Fe–O"}, {"frequency_cm-1": 335, "symmetry": "Bg", "relative_intensity": null, "raman_active": true, "kinetic_energy": "Fe 66%, O 24%"}, {"frequency_cm-1": 347, "symmetry": "Ag", "relative_intensity": null, "raman_active": true, "kinetic_energy": "O 55%, Fe 37%", "motion": "stretches Fe–O"}, {"frequency_cm-1": 347, "symmetry": "Au (∥ c)", "relative_intensity": 31, "raman_active": false, "kinetic_energy": "O 66%, Sb 26%"}, {"frequency_cm-1": 350, "symmetry": "Bu", "relative_intensity": null, "raman_active": false, "kinetic_energy": "O 66%, Fe 20%"}, {"frequency_cm-1": 357, "symmetry": "Eg", "relative_intensity": null, "raman_active": true, "kinetic_energy": "O 96%", "motion": "stretches Fe–O"}, {"frequency_cm-1": 376, "symmetry": "Eg", "relative_intensity": null, "raman_active": true, "kinetic_energy": "O 79%", "motion": "stretches Fe–O"}, {"frequency_cm-1": 381, "symmetry": "Eu (⊥ c)", "relative_intensity": 87, "raman_active": false, "kinetic_energy": "O 82%", "motion": "stretches Fe–O"}, {"frequency_cm-1": 389, "symmetry": "Bg", "relative_intensity": null, "raman_active": true, "kinetic_energy": "O 72%, Sb 16%", "motion": "stretches Fe–O"}, {"frequency_cm-1": 395, "symmetry": "Eu (⊥ c)", "relative_intensity": 92, "raman_active": false, "kinetic_energy": "O 76%, Fe 21%", "motion": "stretches Fe–O"}, {"frequency_cm-1": 406, "symmetry": "Ag", "relative_intensity": null, "raman_active": true, "kinetic_energy": "O 77%"}, {"frequency_cm-1": 407, "symmetry": "Bu", "relative_intensity": null, "raman_active": false, "kinetic_energy": "O 86%", "motion": "stretches Fe–O"}, {"frequency_cm-1": 408, "symmetry": "Au (∥ c)", "relative_intensity": 100, "raman_active": false, "kinetic_energy": "O 84%", "motion": "stretches Fe–O"}, {"frequency_cm-1": 411, "symmetry": "Bg", "relative_intensity": null, "raman_active": true, "kinetic_energy": "O 95%", "motion": "stretches Fe–O"}, {"frequency_cm-1": 418, "symmetry": "Ag", "relative_intensity": null, "raman_active": true, "kinetic_energy": "O 87%", "motion": "stretches Fe–O"}, {"frequency_cm-1": 438, "symmetry": "Bg", "relative_intensity": null, "raman_active": true, "kinetic_energy": "O 92%", "motion": "stretches Fe–O"}, {"frequency_cm-1": 439, "symmetry": "Eg", "relative_intensity": null, "raman_active": true, "kinetic_energy": "O 92%", "motion": "stretches Fe–O"}, {"frequency_cm-1": 442, "symmetry": "Au (∥ c)", "relative_intensity": 45, "raman_active": false, "kinetic_energy": "O 95%", "motion": "stretches Fe–O"}, {"frequency_cm-1": 458, "symmetry": "Eu (⊥ c)", "relative_intensity": 75, "raman_active": false, "kinetic_energy": "O 89%", "motion": "stretches Fe–O"}, {"frequency_cm-1": 461, "symmetry": "Eg", "relative_intensity": null, "raman_active": true, "kinetic_energy": "O 91%", "motion": "stretches Fe–O"}, {"frequency_cm-1": 476, "symmetry": "Ag", "relative_intensity": null, "raman_active": true, "kinetic_energy": "O 92%", "motion": "stretches Fe–O"}, {"frequency_cm-1": 481, "symmetry": "Bu", "relative_intensity": null, "raman_active": false, "kinetic_energy": "O 92%", "motion": "stretches Fe–O"}, {"frequency_cm-1": 509, "symmetry": "Eg", "relative_intensity": null, "raman_active": true, "kinetic_energy": "O 99%"}, {"frequency_cm-1": 512, "symmetry": "Eu (⊥ c)", "relative_intensity": 24, "raman_active": false, "kinetic_energy": "O 86%", "motion": "stretches Fe–O and Sb–O"}, {"frequency_cm-1": 524, "symmetry": "Bu", "relative_intensity": null, "raman_active": false, "kinetic_energy": "O 91%", "motion": "stretches Fe–O and Sb–O"}, {"frequency_cm-1": 526, "symmetry": "Ag", "relative_intensity": null, "raman_active": true, "kinetic_energy": "O 92%", "motion": "stretches Fe–O"}, {"frequency_cm-1": 532, "symmetry": "Au (∥ c)", "relative_intensity": 1, "raman_active": false, "kinetic_energy": "O 99%", "motion": "stretches Fe–O"}, {"frequency_cm-1": 532, "symmetry": "Bg", "relative_intensity": null, "raman_active": true, "kinetic_energy": "O 99%", "motion": "stretches Sb–O"}, {"frequency_cm-1": 540, "symmetry": "Ag", "relative_intensity": null, "raman_active": true, "kinetic_energy": "O 97%", "motion": "stretches Sb–O"}, {"frequency_cm-1": 546, "symmetry": "Bg", "relative_intensity": null, "raman_active": true, "kinetic_energy": "O 92%", "motion": "stretches Sb–O"}, {"frequency_cm-1": 554, "symmetry": "Eu (⊥ c)", "relative_intensity": 7, "raman_active": false, "kinetic_energy": "O 91%", "motion": "stretches Sb–O"}, {"frequency_cm-1": 566, "symmetry": "Eg", "relative_intensity": null, "raman_active": true, "kinetic_energy": "O 89%", "motion": "stretches Sb–O"}, {"frequency_cm-1": 582, "symmetry": "Ag", "relative_intensity": null, "raman_active": true, "kinetic_energy": "O 92%", "motion": "stretches Sb–O"}, {"frequency_cm-1": 583, "symmetry": "Au (∥ c)", "relative_intensity": 8, "raman_active": false, "kinetic_energy": "O 97%", "motion": "stretches Sb–O"}, {"frequency_cm-1": 585, "symmetry": "Bu", "relative_intensity": null, "raman_active": false, "kinetic_energy": "O 95%", "motion": "stretches Fe–O"}, {"frequency_cm-1": 598, "symmetry": "Eu (⊥ c)", "relative_intensity": 39, "raman_active": false, "kinetic_energy": "O 94%", "motion": "stretches Sb–O"}, {"frequency_cm-1": 636, "symmetry": "Bg", "relative_intensity": null, "raman_active": true, "kinetic_energy": "O 93%", "motion": "stretches Fe–O and Sb–O"}, {"frequency_cm-1": 640, "symmetry": "Bg", "relative_intensity": null, "raman_active": true, "kinetic_energy": "O 94%", "motion": "stretches Sb–O"}, {"frequency_cm-1": 641, "symmetry": "Ag", "relative_intensity": null, "raman_active": true, "kinetic_energy": "O 96%", "motion": "stretches Sb–O and Fe–O"}, {"frequency_cm-1": 657, "symmetry": "Bu", "relative_intensity": null, "raman_active": false, "kinetic_energy": "O 94%", "motion": "stretches Sb–O and Fe–O"}, {"frequency_cm-1": 675, "symmetry": "Au (∥ c)", "relative_intensity": 5, "raman_active": false, "kinetic_energy": "O 97%", "motion": "stretches Fe–O and Sb–O"}, {"frequency_cm-1": 679, "symmetry": "Eg", "relative_intensity": null, "raman_active": true, "kinetic_energy": "O 94%", "motion": "stretches Fe–O and Sb–O"}, {"frequency_cm-1": 691, "symmetry": "Eu (⊥ c)", "relative_intensity": 14, "raman_active": false, "kinetic_energy": "O 96%", "motion": "stretches Fe–O and Sb–O"}, {"frequency_cm-1": 704, "symmetry": "Ag", "relative_intensity": null, "raman_active": true, "kinetic_energy": "O 98%", "motion": "stretches Sb–O and Fe–O"}, {"frequency_cm-1": 716, "symmetry": "Eu (⊥ c)", "relative_intensity": 44, "raman_active": false, "kinetic_energy": "O 96%", "motion": "stretches Sb–O and Fe–O"}, {"frequency_cm-1": 757, "symmetry": "Bg", "relative_intensity": null, "raman_active": true, "kinetic_energy": "O 93%", "motion": "stretches Fe–O and Sb–O"}]}, "ground_state": {"method": "r²SCAN+U", "program": "dft", "energy_above_hull_meV_per_atom": 11, "magnetic_order": "antiferromagnetic"}, "notes_on_the_results": {"notes": ["The second strongest line, at 395 cm⁻¹, is 92% as strong as the strongest, so a small error could make them change places.", "The Born charges, as means over directions and each element's atoms, are 2.91 for Ba, 3.67 for Fe, 4.80 for Sb and −2.27 for O. A line's dipole needn't follow from the mean Born charges, since their principal values run from 2.12 to 3.30 for Ba, from 2.78 to 4.25 for Fe, from 3.57 to 5.46 for Sb and from −3.20 to −1.14 for O."]}, "run_times": {"this_property": ["r²SCAN+U finite-difference Γ-point phonons with their ground state (38 atoms, 32 k-points, spin-polarised): 34 min on 16 vCPUs (Intel Xeon).", "r²SCAN+U single point with Berry-phase polarisation, 34 runs (38 atoms, 4×4×4 k-mesh, spin-polarised): 25 s to 3.0 min each on 16 vCPUs, summing to 64 min.", "HSE06 single point (38 atoms, 2×2×2 k-mesh, spin-polarised): 43 s on 16 vCPUs (AMD EPYC).", "HSE06 DFPT permittivity and Born charges with their ground state (38 atoms, 2×2×2 k-mesh, further k-points of its own for the field's response, spin-polarised): 10 min on 32 vCPUs (Intel Xeon).", "Together these used 32 vCPU-hours."]}}